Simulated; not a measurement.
{"step": "Ir(CH2CHCH2)3* + H* → Ir(CH2CHCH2)2* + CH3CHCH2*", "face": "Ir(100)", "about": "Part of a network of reactions for the thermal atomic layer deposition of Ir on itself. The slab was cut from the crystal at rev-vdW-DF2's lattice (a = 3.859 Å), and is 7.7 Å thick, with its lowest 60% of atoms held. In rev-vdW-DF2 its surface energy is 22% above that of the lowest face that was tried, (111). In rev-vdW-DF2's tests of this slab with Cl, CO and an adatom, a finer k-mesh than the energies' moved an energy of adsorption by up to 0.009 eV (0.5%), a wider cell (where the site was the same) by 0.02 eV (0.9%), and more held layers by 0.06 eV (3.3%), where the percentages are of those energies' mean size. This face is as it was cut. A real clean Ir(100) takes on a denser, nearly hexagonal top layer, which many adsorbates undo, and which wasn't calculated.", "method": "Plane-wave PAW DFT in our DFT code. rev-vdW-DF2 made the structures and vibrations, from starts that learned potentials proposed, and r²SCAN+rVV10, optB88-vdW and RPBE are single points on those structures. optB88-vdW is close kin to rev-vdW-DF2, so their agreement shows little, and RPBE has no dispersion, so it binds large fragments too weakly. A star marks what is adsorbed. Each fragment is alone in its cell on a clean face, where a film that grows is crowded and rough. Energies are electronic, with no zero-point energy unless they say so. The slab is Ir125, with its lowest 75 atoms held, in a cell of 1.86 nm² by 27.5 Å, with a dipole correction. Its k-mesh is 2×2 shifted for structures and 3×3 shifted for energies, which are extrapolated from a Gaussian smearing of 0.2 eV. Each energy had a search for lower electronic states. rev-vdW-DF2's also tested for a magnet, and the other methods have spin only where it found one. Wavenumbers are with the slab held still, so by the reduced mass the stretch of a bond to one of its atoms is too low, by up to about half where that atom is much the lighter. Reactants and products are each at their lowest found, and apart, from runs that aren't among those timed here. For a metal complex that any cycle doses, a whole silane, H2, O2, O3 and N2O, that is only among the forms in which it lands from the gas. Atoms count as bonded within 1.22 times the sum of their covalent radii plus 0.1 Å, and hollows of different stacking aren't told apart.", "search": "The learned potential PET-MAD began 64 scans, and refined the lowest. Another learned potential climbed from 32 copies of the lowest tops. DFT tried 4 of the lowest paths, and a lower one may exist. Moves between sites and conformers are taken to be faster than the step. One calculator jumped between all these structures, which is the likely cause of any warning on its trajectory's energy.", "known_errors": ["Against 15 barriers of small molecules on Ru, Rh, Ir and NiAl, derived from measurements (three are those of functionals that match molecular beams, one of them RPBE), the mean absolute error was 0.41 eV (46% of the mean size) in rev-vdW-DF2, 0.50 (55%) in r²SCAN+rVV10, 0.35 (39%) in optB88-vdW and 0.16 (18%) in RPBE. On average rev-vdW-DF2 put the 7 from the gas 0.56 eV (77%) too low, the 5 splittings on the surface 0.29 eV (31%) too low and the 3 recombinations 0.28 eV (22%) too high. In rev-vdW-DF2, 29 differences between them of over 0.2 eV (0.87 on average) were 58% off, and 86% had the right sign. So rev-vdW-DF2 missed our pass mark (0.2 eV and 25%, with differences under 50% off and 85% right in sign). RPBE met it. Trends between faces are barely tested. No measured case had a halogen, a precursor or a large ligand, or was on Mo or a silicide.", "In all 26 whole reactions that were checked against tabulated enthalpies (of metal halides, carbonyls and RuO₄), all four methods put the way from the gaseous precursor to the film too far uphill, by a mean 1.6 to 1.9 eV a molecule (47% to 57% of the mean size). Their spread doesn't show this error, and how it's shared among the steps is unknown.", "A random 162 steps were searched again on PET-MAD alone, about three times as hard and from another seed. In rev-vdW-DF2 its top was over 0.1 eV lower (about 14% of a typical barrier) in 24, and that much higher in 11. Only 10 of the lower ones were converged saddles that lead to the products, and those were at most 0.5 eV lower.", "As a test of the program alone, VASP made r²SCAN+rVV10 single points on the same structures for 1099 steps of smaller fragments without spin. Its barriers differed from our DFT code's by a mean 0.004 eV (0.6% of their mean size), and by at most 0.03."], "outcome": "On the lowest proposed path DFT couldn't converge this step's saddle, so the barrier is only an estimate, which may be too high or too low. The top is no stationary point: DFT relaxed it with its reacting coordinates held where PET-MAD's path was highest, and with springs on any other bond within the adsorbate that was about to part. ", "reaction_energy_eV": {"rev-vdW-DF2": -3.6, "r²SCAN+rVV10": -3.8, "optB88-vdW": -3.58, "RPBE": -2.82, "range": "0.98 eV, 28% of their mean size (0.22 eV without RPBE)", "signs": "agree"}, "in_rev-vdW-DF2": {"apart": {"Ir(CH2CHCH2)3*": "C to 1 Ir (×3)", "H*": "H to 2 Ir", "Ir(CH2CHCH2)2*": "Ir to 4 Ir; C to 1 Ir (×4)", "CH3CHCH2*": "C to 1 Ir (×2)"}, "at_the_top": {"bonds_to_the_slab_Å": {"C2–Ir(s)": [2.15], "C5–Ir(s)": [2.12], "C7–Ir(s)": [2.13], "H26–Ir(s)": [1.82, 1.82]}, "own_bonds_Å": {"C2–C5": 1.49, "C5–H6": 1.15, "C5–C7": 1.49, "Ir1–C10": 2.17, "Ir1–C13": 2.11, "C10–C13": 1.42, "Ir1–C15": 2.1, "C13–C15": 1.44, "Ir1–C18": 2.19, "Ir1–C21": 2.13, "C18–C21": 1.41, "Ir1–C23": 2.1, "C21–C23": 1.44}, "bader_charge_e": 0.15, "bader_charges_e": {"Ir1": 0.52, "C2": -0.12, "C5": -0.1, "C7": -0.12, "C10": -0.15, "C13": -0.06, "C15": -0.07, "C18": -0.09, "C21": -0.1, "C23": -0.07}, "work_function_eV": {"clean": 5.81, "with_it": 4.13}, "d_band_centre_of_the_bonded_atoms_when_clean_eV": -2.03, "largest_move_of_a_slab_atom_Å": 0.08}}, "notes": ["Ir(CH2CHCH2)3* is taken as it lands from the gas, with no full bond from its Ir to the slab. A form with one may be much lower, and may be the one in which it lands on another face.", "Whatever has over nine atoms other than H is in a wider cell than the rest. Each energy is taken against its own cell's clean slab."], "run_times": ["a search for a fragment's poses with the learned potential PET-MAD (150 atoms): 2,155 s on 16 vCPUs (Intel Xeon).", "a search for a step's saddles with the learned potential PET-MAD (151 atoms): 7,603 s on 16 vCPUs (AMD EPYC).", "rev-vdW-DF2 search for a saddle and its ends in our DFT code, with the learned potential PET-MAD choosing the steps (151 atoms): 27,848 s on 16 vCPUs (Intel Xeon).", "rev-vdW-DF2 relaxation of a slab in our DFT code (125 atoms): 186 s on 16 vCPUs (Intel Xeon).", "a run of our DFT code that needed more memory, 2 runs (125 to 151 atoms): 213 to 365 s each on 16 vCPUs (AMD EPYC, Intel Xeon).", "rev-vdW-DF2 single point on a slab in our DFT code, with a search for lower electronic states, 2 runs (125 to 151 atoms): 498 to 1,316 s each on 32 vCPUs (AMD EPYC, Intel Xeon).", "r²SCAN+rVV10 single point on a slab in our DFT code, with a search for lower electronic states, 2 runs (125 to 151 atoms): 524 to 930 s each on 16 vCPUs (AMD EPYC, Intel Xeon).", "optB88-vdW single point on a slab in our DFT code, with a search for lower electronic states, 2 runs (125 to 151 atoms): 178 to 497 s each on 16 vCPUs (AMD EPYC, Intel Xeon).", "RPBE single point on a slab in our DFT code, with a search for lower electronic states, 2 runs (125 to 151 atoms): 165 to 521 s each on 16 vCPUs (AMD EPYC, Intel Xeon).", "rev-vdW-DF2 single point on a slab in our DFT code, with a search for lower electronic states (125 atoms): 92 s on 16 vCPUs (AMD EPYC).", "searches for saddles and their ends with a learned potential, and not DFT (151 atoms): 48 s on one shared H100.", "rev-vdW-DF2 force constants of an adsorbate by finite differences in our DFT code, 5 runs (151 atoms): 1,494 to 3,203 s each on 16 vCPUs (AMD EPYC, Intel Xeon)."]}